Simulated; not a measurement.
{"formula": "YbSnI4", "space_group": "P2/m", "property": "effective masses", "method": {"name": "r²SCAN+rVV10 without spin–orbit coupling or phonons, as the bare bands' conductivity masses, averaged over each edge's carriers at 300 K", "program": "The DFT code and BoltzTraP2 26.3.1"}, "notes": ["The layers lie in the bc plane.", "A carrier's mass is the harmonic mean over directions.", "The distance to the next band is the least at one k-point, among the states within 0.1 eV of the edge.", "A density-of-states mass gives the effective density of states at 300 K, and can lie under the conductivity mass where a band isn't parabolic.", "Spin–orbit coupling on its heavy atoms can change the masses markedly.", "Values are capped at 50 mₑ. A heavier mass is only rough, and the interpolation's noise can make it far too light.", "Coordinates of k are in the reciprocal axes of the conventional cell.", "The remaining notes are on the crystal's structure and ground state.", "r²SCAN binds trivalent Yb too weakly, by about 0.6 eV for each Yb atom beyond its usual error, and divalent YbCl₂ by 0.4, in our tests against measurement.", "r²SCAN puts ytterbium's filled 4f states too high, so the real gap may be much wider than r²SCAN's.", "The ground state's two gaps alone don't show whether spin–orbit coupling has inverted the bands.", "With spin–orbit coupling a gap in r²SCAN+rVV10 is usually too narrow, unless the bands are inverted, so it needn't be nearer the real one than the gap without."], "caution": "Some of these results are doubtful; see the notes after them.", "values": {"electron_mass_mₑ": 0.6, "electron_masses_by_direction_mₑ": {"along b": 0.31, "along c": 0.63, "normal to the bc plane": 7.3}, "electron_mass_within_layers_mₑ": 0.41, "electron_density_of_states_mass_mₑ": 1.3, "effective_density_of_conduction_states_at_300_K_per_cm3": 3.9e+19, "conduction_bottom_at": "near k = (0.17, 0, 0)", "distance_to_the_next_conduction_band_eV": 0.35, "hole_mass_mₑ": "over 50", "hole_masses_by_direction_mₑ": {"along b": 18, "along c": "over 50", "normal to the bc plane": "over 50"}, "hole_mass_within_layers_mₑ": 36, "hole_density_of_states_mass_mₑ": 35, "effective_density_of_valence_states_at_300_K_per_cm3": 5.1e+21, "valence_top_at": "Γ", "distance_to_the_next_valence_band_eV": 0.0}, "structure": {"cell": {"a": 6.968, "b": 4.436, "c": 7.77, "beta": 90.44}, "sites": [["Yb", "1a", 0, 0, 0], ["Sn", "1f", 0, 0.5, 0.5], ["I", "2m", 0.2616, 0, 0.3255], ["I", "2n", 0.2566, 0.5, 0.8407]], "relaxed_in": "r²SCAN+rVV10", "starting_structure": "a calculated one from the Open Quantum Materials Database"}, "ground_state": {"method": "r²SCAN+rVV10", "program": "dft", "energy_above_hull_meV_per_atom": 0, "magnetic_order": "none"}, "notes_on_the_results": {"notes": ["The valence band comes within 0.02 eV of its top at a point near k = (0.17, 0, 0) too.", "Holes, whose edge lies at Γ: 18.2 mₑ along b, 790 along c and over 2100 normal to the bc plane, with a harmonic mean of 53. Within the layers the mass runs from 18.2 mₑ along b to 790 along c, with a harmonic mean of 35.5, or 26.7 with the heavier counted as 50. Their band comes within 0.02 eV of that edge at a point near k = (0.17, 0, 0), where the gap counts as direct. Their density-of-states mass, with all bands and valleys, is 34.7 mₑ. At the edge's own wavevector, the next band lies 0.03 eV lower. Among the states within 0.1 eV of the edge, that vertical distance falls to zero.", "With spin–orbit coupling the valence top is at the zone-boundary point k = (0, 0, 0.5), so the holes' masses may differ from these.", "The gap of these bands, 0.55 eV, is well under HSE06's, 2.42, so their edges may be other states than the real ones, or have other shapes.", "r²SCAN+rVV10 puts ytterbium's filled 4f states too high, so the holes here may be theirs where a real crystal's aren't."], "on_the_method": {"known_error": "We have no test on bands as narrow as its holes', whose masses depend strongly on the functional, and whose real carriers often hop as small polarons."}}, "run_times": {"this_property": ["r²SCAN+rVV10 single point with band energies, 3 runs (6 atoms, 90 k-points): from 14 s (bands at 2 k-points) to 33 s (bands at 70 k-points) on 4 vCPUs (Intel Xeon), summing to 70 s.", "r²SCAN+rVV10 single point with band energies, 4 runs (6 atoms, 90 k-points): from 8 s to 18 s (both of those: bands at 320 k-points) on 16 vCPUs, summing to 50 s.", "BoltzTraP2, band interpolation and Boltzmann transport (6 atoms, 9 bands, 640 irreducible k-points): 41 s on 4 vCPUs (AMD EPYC).", "Together these used 21 vCPU-minutes."]}}